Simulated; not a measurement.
{"formula": "Rb3AgS2", "space_group": "Ibam", "property": "orbital make-up of the electronic states", "method": {"name": "r²SCAN+rVV10, with Löwdin's projections of the states", "program": "our DFT code", "known_error": "In our tests on 61 crystals, our DFT code and VASP agreed within 0.05 eV on a centre and 1 point on a share nine times in ten, but another choice of orbitals often changes a share by 10 to 60% of itself, and typically moves a centre by 0.1 eV, or by 0.3 for an early metal's d and 0.7 for a metal's p."}, "notes": ["Our DFT code projects the states on free atoms' orbitals, made orthogonal by Löwdin's method, and our own script averages over energy, so counts and shares are approximate.", "A shell's centre is the mean energy of the middle 80% of its filled states, over all its element's atoms, and its marks are the means around their 10% and 90% points. Its count includes its share of the bonds, so a formally empty shell has one too.", "Energies are from the valence-band top, and states are counted down to −12 eV, or −17 for Rb 4p and S 3p. A shell may have gaps between its marks, so its centre is a mean and needn't be a level. Weight in a distant band can pull a mark far out, and the centre too.", "The shares of the highest filled and the lowest empty state are means over any states that are degenerate with them. Those within 0.3 eV can differ, since a flatter band nearby can outweigh that state.", "These states are calculated without spin–orbit coupling, which would split Rb 4p.", "The remaining notes are on the crystal's structure and ground state.", "r²SCAN+rVV10 puts Cu's and Ag's filled d levels too high, so such a compound's gap is typically 0.6 to 1.1 eV too narrow, and can close."], "caution": "Some of these results are doubtful; see the notes after them.", "values": {"filled_shells": {"Rb 4p": {"electrons_per_atom": 6.0, "centre_eV": -10.75, "lower_mark_eV": -11.4, "upper_mark_eV": -10.1}, "Ag 4d": {"electrons_per_atom": 9.8, "centre_eV": -3.04, "lower_mark_eV": -3.7, "upper_mark_eV": -1.8}, "S 3p": {"electrons_per_atom": 5.3, "centre_eV": -0.9, "lower_mark_eV": -2.8, "upper_mark_eV": -0.2}}, "shares_within_0.3_eV_of_the_valence_band_top_percent": {"S 3p": 83, "Ag 4d": 11, "the rest": 6}, "shares_within_0.3_eV_of_the_conduction_band_bottom_percent": {"S 3p": 10, "Ag 4d": 6, "the rest": 84}, "shares_of_the_highest_filled_state_percent": {"S 3p": 86, "Ag 4d": 10, "the rest": 4}, "shares_of_the_lowest_empty_state_percent": {"S 3p": 7, "Ag 4d": 6, "the rest": 87}}, "structure": {"cell": {"a": 7.238, "b": 13.676, "c": 8.469}, "sites": [["Rb", "4a", 0, 0, 0.25], ["Rb", "8g", 0, 0.2645, 0.25], ["Ag", "4d", 0.5, 0, 0], ["S", "8j", 0.2424, 0.3813, 0]], "relaxed_in": "r²SCAN+rVV10", "starting_structure": "a calculated one, made by putting other elements into a structure from the Materials Project or the Crystallography Open Database and relaxing it with the learned potential PET-OMat"}, "ground_state": {"method": "r²SCAN+rVV10", "program": "our DFT code", "energy_above_hull_meV_per_atom": 58, "magnetic_order": "none"}, "notes_on_the_results": {"notes": ["The highest energy at which Rb 4p holds most of the states is −9.79 eV, and the next band begins 5.85 eV above that.", "The rest of the states lies in shells that aren't named, such as most elements' outer s, or in no orbital, as between the atoms. At the conduction-band bottom it is so large that the named shells are a poor description. Most metals' empty p shells aren't projected on, so their neighbours' counts and shares take in part of that weight.", "The remaining notes are on the crystal's structure and ground state.", "The crystal lies 58 meV per atom above another structure of this formula, one built by analogy with a form of Rb₃AgSe₂, in space group R-3c."]}, "run_times": {"this_property": ["Our DFT code, r²SCAN+rVV10 single point with density of states (12 atoms, 4×4×4 k-mesh, 9×9×9 k-mesh for the density of states): 33 s on 16 vCPUs (Intel Xeon)."]}}